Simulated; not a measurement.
{"formula": "GaTiSbO6", "space_group": "P4_2nm", "property": "spontaneous polarisation and its reversal", "method": {"name": "r²SCAN, with a search for a non-polar structure from which the Berry phase could be followed, at 0 K", "program": "The DFT code, with our own scripts for that search", "known_error": "The search can miss a real ferroelectric, as in our tests it did NaNO₂, which reverses by turning its groups."}, "notes": ["The values leave out spin–orbit coupling.", "The remaining notes are on the crystal's structure and ground state.", "The gap in r²SCAN is typically 20 to 30% too narrow, by our tests."], "values": {"spontaneous_polarisation_μC_per_cm2": null, "switching_barrier_upper_bound_meV_per_atom": null, "polar_well_depth_upper_bound_meV_per_atom": null, "ideal_switching_field_upper_bound_MV_per_cm": null}, "structure": {"cell": {"a": 4.601, "c": 9.058}, "sites": [["Ga", "2a", 0, 0, 0], ["Ti", "2a", 0, 0, 0.3315], ["Sb", "2a", 0, 0, 0.6673], ["O", "4c", 0.1945, 0.1945, 0.1687], ["O", "4c", 0.1947, 0.1947, 0.4989], ["O", "4c", 0.197, 0.197, 0.8333]], "relaxed_in": "r²SCAN", "starting_structure": "a calculated one from the Alexandria database"}, "ground_state": {"method": "r²SCAN", "program": "dft", "energy_above_hull_meV_per_atom": 12, "magnetic_order": "none"}, "notes_on_the_results": {"notes": ["No polarisation is given. It would be the change from a non-polar structure that lies halfway between the crystal and a copy with its whole polarisation reversed. No such structure was found in the crystal's own cell that the atoms could reach by moving directly, without colliding. A non-polar structure that leads to no such copy may still lie nearby. Each atom is taken straight to a nearby place of its kind in the reversed copy, so routes on which a group turns far, and most on which layers slide, aren't tried."]}}